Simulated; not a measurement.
{"formula": "SrNiGe", "space_group": "Pnma", "property": "phonon-limited electrical resistivity", "method": {"name": "Harmonic phonons and their coupling to the electrons by linear response in r²SCAN, without spin–orbit coupling, and then the Boltzmann equation, whose result our own script scales to the converged plasma energy", "program": "dft", "known_error": "In our tests it gave 0.35 to 1.6 times the measured resistivities of 37 compounds, and typically 0.85 times."}, "notes": ["The mesh of phonons stands for a supercell 11 Å wide. The electrons' smearing of 0.4 eV, with which the phonons were calculated, can hide a weak charge-density wave. For the sums over the Fermi surface, the phonons and their coupling were interpolated onto a much denser mesh.", "The resistivity that is given without an axis is the inverse of the conductivity's mean over directions, the mean free path is a mean too, and the plasma energy a root mean square.", "In our tests on 20 superconductors, λ in r²SCAN was typically 1.5 times the value inferred from experiment."], "structure": {"cell": {"a": 5.72, "b": 4.142, "c": 11.416}, "sites": [["Sr", "4c", 0.1199, 0.25, 0.1443], ["Ni", "4c", 0.0992, 0.25, 0.4563], ["Ge", "4c", 0.3656, 0.25, 0.8733]], "relaxed_in": "r²SCAN", "starting_structure": "a measured one from the Crystallography Open Database"}, "values": {"resistivity_300K_microohm_cm": 61, "resistivity_by_axis_300K_microohm_cm": {"a": 150, "b": 39, "c": 58}, "resistivity_rise_300K_percent_per_K": 0.35, "resistivity_77K_microohm_cm": 11, "resistivity_of_8nm_wire_along_best_of_three_axes_300K_microohm_cm": 50, "current_weighted_mean_free_path_300K_nm": 4.6, "drude_lifetime_300K_fs": 13, "electronic_thermal_conductivity_by_wiedemann_franz_300K_W_per_m_K": 12, "plasma_energy_eV": 2.5, "plasma_energy_by_axis_eV": {"a": 1.6, "b": 3.0, "c": 2.6}, "root_mean_square_fermi_speed_1e6_m_per_s": 0.31, "states_of_both_spins_at_fermi_level_per_eV_per_atom": 0.54, "electron_phonon_coupling_lambda": 0.33, "transport_electron_phonon_coupling": 0.32, "phonon_energy_below_which_half_of_the_transport_coupling_lies_meV": 12, "phonon_energy_below_which_half_of_the_resistivity_at_77K_lies_meV": 11}, "ground_state": {"method": "r²SCAN", "program": "dft", "energy_above_hull_meV_per_atom": 0, "magnetic_order": "none"}, "notes_on_the_results": {"notes": ["In μΩ cm, the resistivity is 1207 times the transport coupling, λ_tr, over the square of the plasma energy in eV, times 0.97 for how fully 300 K excites the phonons, and times 1.00 for the rest: the current favours the states that scatter least, and the bands change within kT of the Fermi level. The rise with temperature and the value at 77 K are by Ziman's formula, which at 77 K lay 10 to 80% above the full Boltzmann equation in our tests.", "The wire is a square one along b, the best of three directions at right angles, whose walls scatter every electron diffusely. Wires in other directions may differ: in our two tests on cubic metals, they gave up to 7% more in NiAl, and about twice as much in ReO₃.", "The mean free path isn't scaled to the converged plasma energy, and its convergence with the mesh for the Fermi surface wasn't checked. With an eighth of the points on the mesh for the Fermi surface, the resistivity comes out 2% higher, and changes by up to 3% along single directions, and the wire's differs by 3%. The full mesh's density of states is within 3% of the converged one. The phonons' own mesh wasn't refined. At q = (0, 0, 0.5), q = (0, 0.5, 0), q = (0, 0.5, 0.5), q = (0.5, 0, 0.5), q = (0.5, 0.5, 0) and q = (0.5, 0.5, 0.5) in the reciprocal axes of the cell that is given, where a distortion would double the primitive cell, the phonons are merely interpolated, so an instability there could be missed."]}, "run_times": {"this_property": ["r²SCAN single point, 2 runs (12 atoms): 7 s (32 k-points) and 45 s (324 k-points) on 4 vCPUs.", "r²SCAN relaxation (12 atoms, 140 k-points, 2 steps): 18 s on 4 vCPUs (Intel Xeon 6975P-C).", "r²SCAN DFPT electron–phonon coupling with its ground state, Boltzmann resistivity and Eliashberg equations (12 atoms, 162 k-points, 6-point q-mesh, 3,072-point fine k- and q-mesh): 41 min on 60 vCPUs (Intel Xeon).", "Together these used 41 vCPU-hours."]}}